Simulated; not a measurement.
{"formula": "K4EuP2S8", "space_group": "Ibam", "property": "band gap and magnetic moments under pressure", "method": {"name": "r²SCAN+rVV10, from cells of slightly less and more volume with the shape and atoms relaxed, at 0 K", "program": "dft", "known_error": "In our tests of r²SCAN on nine mostly stiff crystals without moments, the gap's dE/d ln V was on average 1.0 eV from the measured one and its dE/dP 7 meV per GPa, though a soft crystal's error per GPa can be many times that, and those tests say nothing of a magnet's slopes."}, "notes": ["The remaining notes are on the crystal's structure and ground state.", "r²SCAN can make the volume of a compound of divalent Eu 5% too small.", "r²SCAN puts europium's filled 4f states too high, so the real gap may be much wider than r²SCAN's.", "r²SCAN+rVV10 can choose the wrong magnetic order, or give one to a crystal that really has none."], "caution": "Some of these results are doubtful; see the notes after them.", "structure": {"cell": {"a": 8.722, "b": 17.993, "c": 9.676}, "sites": [["K", "8g", 0, 0.2425, 0.25], ["K", "8j", 0.122, 0.4175, 0], ["Eu", "4a", 0, 0, 0.25], ["P", "8j", 0.2042, 0.1292, 0], ["S", "8j", 0.0267, 0.8949, 0], ["S", "8j", 0.2457, 0.2403, 0], ["S", "16k", 0.2026, 0.4195, 0.3289]], "relaxed_in": "r²SCAN+rVV10", "starting_structure": "a measured one from the Crystallography Open Database"}, "values": {"gap_slope_with_pressure_meV_per_GPa": -28.1, "gap_slope_with_log_volume_eV": 0.72, "least_direct_gap_slope_with_log_volume_eV": 0.71, "log_moment_slope_with_log_volume": 0.0, "hydrostatic_bulk_modulus_GPa": 25.7}, "ground_state": {"method": "r²SCAN+rVV10", "program": "dft", "energy_above_hull_meV_per_atom": 0, "band_gap_eV": 0.83, "magnetic_order": "ferromagnetic", "kind_of_order_is_decided_in_this_method": false}, "notes_on_the_results": {"notes": ["With 2% less and more volume (steps of 0.02 in ln V), and the shape and atoms relaxed, in the same magnetic order, the pressure changes by +0.55 and −0.48 GPa, which is a bulk modulus of 25.7 GPa. Each 1% of volume changes a by 0.31%, b by 0.43% and c by 0.26%.", "The r²SCAN+rVV10 gap changes by −14 meV when squeezed and by +15 meV when stretched, so dE/d ln V is 0.72 eV and dE/dP is −28.1 meV per GPa.", "The gap stays direct, so the least direct gap has nearly the same slope.", "The integral of the spin density's size, which is 0.48 μB per atom, changes by −0.01% when squeezed and by +0.01% when stretched, so d ln m/d ln V is 0.00. The net moment doesn't change.", "A slope of under 1 eV in the volume is within the method's error, so even its sign is unsure.", "The remaining notes are on the crystal's structure and ground state.", "The magnetic order is undecided, since the lowest states are too close to rank with confidence."]}, "run_times": {"this_property": ["r²SCAN+rVV10 relaxation in a fixed cell, 6 runs (30 atoms, 72 k-points, spin-polarised): from 46 s (1 step) to 2.0 min (6 steps) on 16 vCPUs (AMD EPYC), summing to 7.7 min.", "r²SCAN+rVV10 single point with band energies, 3 runs (30 atoms, 72 k-points, bands at 24 k-points, spin-polarised): 34 to 56 s each on 16 vCPUs, summing to 2.2 min.", "Together these used 2.6 vCPU-hours."]}}